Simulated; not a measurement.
{"formula": "Rb2MnInI6", "space_group": "P-1", "property": "magnetic ground state among collinear orders", "method": {"name": "r²SCAN+U+rVV10 (U = 1.7 eV on Mn)", "program": "dft", "known_error": "On oxides and halides with a U in our tests, it told rightly whether a magnet has a net moment or is an antiferromagnet in 158 of 184, missed measured ordered moments by 0.3 μB on average, and gave an order to 10 of 11 that really have none. Its competing phases and elements may have used any of our builds. Put on one zero, their energies agreed within 0.13 meV per atom in nine of ten, but about one magnetic run in fifty ended in another state."}, "notes": ["The moments are spins alone, and a site's is that within a sphere whose radius is about 0.4 of its atom's shortest bond.", "A label such as In1 counts that element's sites, in the structure's order.", "The values with spin–orbit coupling rest on a further run, with no atom moved and the spins started along c. All the others leave it out."], "caution": "Some of these results are doubtful; see the notes after them.", "values": {"magnetic_order": "antiferromagnetic", "kind_of_order_is_decided_in_this_method": true, "net_moment_μB_per_formula_unit": 0.0, "site_moments_μB": {"Mn": [4.54, -4.54], "In1": [0.15, -0.15]}, "with_spin_orbit": {"sizes_of_spin_moments_μB": {"Mn": 4.54, "In": {"from": 0.0, "to": 0.15}}}, "without_it_on_the_same_k_points": {"sizes_of_spin_moments_μB": {"Mn": 4.54, "In": {"from": 0.0, "to": 0.16}}}, "list_of_orders_from_another_structure_or_filling": [{"order": "parallel spins", "energy_meV_per_magnetic_atom": 0}, {"order": "the ground state's order (spins opposed in 1/6 of the Mn–Mn pairs at 8.29 Å)", "energy_meV_per_magnetic_atom": 0.6}, {"order": "spins opposed in all of the Mn–Mn pairs at 8.29 Å", "energy_meV_per_magnetic_atom": 12.0}, {"order": "spins opposed in 1/3 of the Mn–Mn pairs at 8.29 Å", "energy_meV_per_magnetic_atom": 18.8}]}, "structure": {"cell": {"a": 8.152, "b": 8.343, "c": 14.262, "alpha": 75.48, "beta": 73.42, "gamma": 60.82}, "sites": [["Rb", "2i", 0.1159, 0.1252, 0.6282], ["Rb", "2i", 0.3672, 0.3744, 0.8784], ["Mn", "2i", 0.2536, 0.2544, 0.2492], ["In", "1a", 0, 0, 0], ["In", "1h", 0.5, 0.5, 0.5], ["I", "2i", 0.1266, 0.6131, 0.1328], ["I", "2i", 0.1463, 0.6549, 0.6545], ["I", "2i", 0.2169, 0.0978, 0.1063], ["I", "2i", 0.2829, 0.3962, 0.4068], ["I", "2i", 0.36, 0.8397, 0.8365], ["I", "2i", 0.3687, 0.8784, 0.3765]], "relaxed_in": "r²SCAN+U+rVV10 (U = 1.7 eV on Mn)", "starting_structure": "a calculated one from the Alexandria database"}, "ground_state": {"method": "r²SCAN+U+rVV10", "program": "dft", "energy_above_hull_meV_per_atom": 56}, "notes_on_the_results": {"notes": ["By their coarse meshes of k-points, the list's energies can be several meV off.", "The runs in the list of orders had another structure, spin state or filling of the orbitals than the ground state, so their energies don't measure the coupling of its spins.", "The crystal's relaxation began in space group R-3 with 10 atoms in the primitive cell, and didn't keep that symmetry.", "Spins are opposed in 1/3 of the Mn–Mn pairs at 8.15 Å and in none at 8.18 Å. The spins form (001) layers 6.8 Å apart, two up and two down. With its spins parallel, the net moment is 4.38 μB per formula unit, which counts the spin outside the spheres too.", "This is the lowest state found from 11 collinear starts. The list's distances and energies, per Mn, are from rougher runs with fewer k-points, on one structure from earlier in the search, far from the final one. With the two compared states relaxed and with the full k-points, this state lies 4.9 meV per Mn below parallel spins.", "Parallel spins gain 46 meV per Mn on leaving the crystal's symmetry, under which the electrons share a degenerate level's orbitals equally. That comes from filling some of those orbitals rather than others, together with the distortion, and mostly from the filling if the atoms hardly move. The comparison of the orders allows for it.", "The electrons with a U may settle in several states, and this is the lowest that a search found in this cell.", "The ground state's Fermi level lies about 0.8 eV above a gap of about 0.6 eV, with 4 electrons between them for every 40 atoms, and about 0.6 eV below a gap of about 1.3 eV, with 4 holes between them for every 40 atoms.", "The crystal comes out as a metal with its U, which suits insulators: a U favours moments, and an order of charges or orbitals that would open a gap can be missed."]}}